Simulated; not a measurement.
{"formula": "Nb2O2(Se2O5)(SeO3)2", "space_group": "Pc", "property": "Raman spectrum", "method": {"name": "harmonic modes at Γ, from force constants, Born charges and Raman tensors by perturbation theory in r²SCAN, with Placzek's formula for a powder's areas at 532 nm and 300 K, off resonance", "program": "The DFT code, with our own scripts for the modes, their symmetries and their areas", "known_error": "In our tests on 40 insulators, half of 110 measured Raman lines were met within 1.4%, and nine in ten within 7%; the line of largest area was the one that is measured strongest in 8 of 10 crystals (whose spectra we took from memory), and no efficiency was set against a measured one."}, "notes": ["Strongest means of largest area. Widths aren't calculated, and a narrow line may stand taller.", "Only a few kinds of bond are examined in naming a mode's motion, so it may also stretch others.", "Polar modes are given at their transverse frequencies, with only the Raman area that is scattered within about 15 cm⁻¹ of those. Their longitudinal and oblique waves scatter at other frequencies, and are left out of the lines, the total and the shares.", "Stability away from Γ wasn't calculated.", "The remaining notes are on the crystal's structure and ground state.", "The gap in r²SCAN is typically 20 to 30% too narrow, by our tests."], "caution": "Some of these results are doubtful; see the notes after them.", "values": {"lines_allowed_by_symmetry": 111, "strongest_line_cm-1": 669, "strongest_line_percent_of_area": 14, "strongest_line_efficiency_1e-9_per_cm_per_sr": 690, "total_efficiency_1e-9_per_cm_per_sr": 5000, "lines": [{"frequency_cm-1": 30, "symmetry": "A″", "area_percent_of_strongest": null, "kinetic_energy_and_motion": "O 61%, Se 35%"}, {"frequency_cm-1": 50, "symmetry": "A′", "area_percent_of_strongest": "<1", "kinetic_energy_and_motion": "Se 54%, O 39%"}, {"frequency_cm-1": 51, "symmetry": "A″", "area_percent_of_strongest": 1, "kinetic_energy_and_motion": "O 60%, Se 30%"}, {"frequency_cm-1": 58, "symmetry": "A′", "area_percent_of_strongest": 5, "kinetic_energy_and_motion": "O 41%, Se 41%, Nb 18%"}, {"frequency_cm-1": 58, "symmetry": "A″", "area_percent_of_strongest": 2, "kinetic_energy_and_motion": "O 60%, Se 26%"}, {"frequency_cm-1": 67, "symmetry": "A′", "area_percent_of_strongest": 6, "kinetic_energy_and_motion": "Se 51%, O 31%, Nb 18%"}, {"frequency_cm-1": 71, "symmetry": "A″", "area_percent_of_strongest": "<1", "kinetic_energy_and_motion": "Se 39%, Nb 33%, O 28%"}, {"frequency_cm-1": 81, "symmetry": "A′", "area_percent_of_strongest": 18, "kinetic_energy_and_motion": "O 37%, Nb 36%, Se 26%"}, {"frequency_cm-1": 81, "symmetry": "A″", "area_percent_of_strongest": 5, "kinetic_energy_and_motion": "Se 41%, O 40%, Nb 19%"}, {"frequency_cm-1": 87, "symmetry": "A′", "area_percent_of_strongest": 5, "kinetic_energy_and_motion": "O 39%, Se 31%, Nb 29%"}, {"frequency_cm-1": 90, "symmetry": "A″", "area_percent_of_strongest": 3, "kinetic_energy_and_motion": "O 58%, Se 29%"}, {"frequency_cm-1": 90, "symmetry": "A′", "area_percent_of_strongest": 14, "kinetic_energy_and_motion": "Se 44%, O 28%, Nb 28%"}, {"frequency_cm-1": 95, "symmetry": "A″", "area_percent_of_strongest": "<1", "kinetic_energy_and_motion": "O 62%, Se 34%"}, {"frequency_cm-1": 96, "symmetry": "A′", "area_percent_of_strongest": 8, "kinetic_energy_and_motion": "Nb 36%, O 32%, Se 32%"}, {"frequency_cm-1": 104, "symmetry": "A″", "area_percent_of_strongest": "<1", "kinetic_energy_and_motion": "Se 53%, O 46%"}, {"frequency_cm-1": 107, "symmetry": "A′", "area_percent_of_strongest": 13, "kinetic_energy_and_motion": "O 61%, Se 28%"}, {"frequency_cm-1": 111, "symmetry": "A″", "area_percent_of_strongest": 2, "kinetic_energy_and_motion": "O 39%, Se 38%, Nb 23%"}, {"frequency_cm-1": 113, "symmetry": "A″", "area_percent_of_strongest": 3, "kinetic_energy_and_motion": "O 62%, Se 30%"}, {"frequency_cm-1": 116, "symmetry": "A′", "area_percent_of_strongest": 4, "kinetic_energy_and_motion": "O 63%, Se 21%, Nb 17%"}, {"frequency_cm-1": 128, "symmetry": "A″", "area_percent_of_strongest": 3, "kinetic_energy_and_motion": "O 52%, Se 43%"}, {"frequency_cm-1": 143, "symmetry": "A″", "area_percent_of_strongest": 5, "kinetic_energy_and_motion": "O 58%, Se 32%"}, {"frequency_cm-1": 145, "symmetry": "A′", "area_percent_of_strongest": 5, "kinetic_energy_and_motion": "O 54%, Se 42%"}, {"frequency_cm-1": 146, "symmetry": "A′", "area_percent_of_strongest": 1, "kinetic_energy_and_motion": "O 65%, Se 23%"}, {"frequency_cm-1": 155, "symmetry": "A″", "area_percent_of_strongest": 2, "kinetic_energy_and_motion": "O 53%, Se 39%"}, {"frequency_cm-1": 157, "symmetry": "A′", "area_percent_of_strongest": 7, "kinetic_energy_and_motion": "O 52%, Se 40%"}, {"frequency_cm-1": 158, "symmetry": "A″", "area_percent_of_strongest": 2, "kinetic_energy_and_motion": "Se 55%, O 45%"}, {"frequency_cm-1": 164, "symmetry": "A′", "area_percent_of_strongest": 3, "kinetic_energy_and_motion": "O 66%, Se 19%, Nb 15%"}, {"frequency_cm-1": 172, "symmetry": "A′", "area_percent_of_strongest": 27, "kinetic_energy_and_motion": "O 69%, Se 27%"}, {"frequency_cm-1": 174, "symmetry": "A″", "area_percent_of_strongest": 3, "kinetic_energy_and_motion": "O 66%, Se 29%"}, {"frequency_cm-1": 193, "symmetry": "A′", "area_percent_of_strongest": 44, "kinetic_energy_and_motion": "O 43%, Se 30%, Nb 28%"}, {"frequency_cm-1": 194, "symmetry": "A″", "area_percent_of_strongest": 1, "kinetic_energy_and_motion": "O 51%, Se 36%"}, {"frequency_cm-1": 194, "symmetry": "A′", "area_percent_of_strongest": 16, "kinetic_energy_and_motion": "O 52%, Se 36%"}, {"frequency_cm-1": 199, "symmetry": "A″", "area_percent_of_strongest": 4, "kinetic_energy_and_motion": "O 45%, Se 34%, Nb 21%"}, {"frequency_cm-1": 202, "symmetry": "A″", "area_percent_of_strongest": 3, "kinetic_energy_and_motion": "O 64%, Se 28%"}, {"frequency_cm-1": 202, "symmetry": "A′", "area_percent_of_strongest": 9, "kinetic_energy_and_motion": "O 48%, Nb 43%"}, {"frequency_cm-1": 224, "symmetry": "A′", "area_percent_of_strongest": 9, "kinetic_energy_and_motion": "O 64%, Se 28%"}, {"frequency_cm-1": 225, "symmetry": "A″", "area_percent_of_strongest": 2, "kinetic_energy_and_motion": "O 75%, Se 22%"}, {"frequency_cm-1": 230, "symmetry": "A′", "area_percent_of_strongest": 23, "kinetic_energy_and_motion": "O 58%, Se 33%"}, {"frequency_cm-1": 236, "symmetry": "A′", "area_percent_of_strongest": 8, "kinetic_energy_and_motion": "O 70%, Se 26%"}, {"frequency_cm-1": 238, "symmetry": "A′", "area_percent_of_strongest": 13, "kinetic_energy_and_motion": "O 62%, Se 34%"}, {"frequency_cm-1": 240, "symmetry": "A″", "area_percent_of_strongest": 2, "kinetic_energy_and_motion": "O 78%, Se 19%"}, {"frequency_cm-1": 246, "symmetry": "A″", "area_percent_of_strongest": 2, "kinetic_energy_and_motion": "O 83%"}, {"frequency_cm-1": 246, "symmetry": "A′", "area_percent_of_strongest": 7, "kinetic_energy_and_motion": "O 81%, Se 15%"}, {"frequency_cm-1": 250, "symmetry": "A′", "area_percent_of_strongest": 1, "kinetic_energy_and_motion": "O 63%, Se 31%"}, {"frequency_cm-1": 256, "symmetry": "A″", "area_percent_of_strongest": "<1", "kinetic_energy_and_motion": "O 79%, Se 19%"}, {"frequency_cm-1": 264, "symmetry": "A′", "area_percent_of_strongest": 2, "kinetic_energy_and_motion": "O 62%, Se 26%"}, {"frequency_cm-1": 267, "symmetry": "A″", "area_percent_of_strongest": "<1", "kinetic_energy_and_motion": "O 81%"}, {"frequency_cm-1": 267, "symmetry": "A′", "area_percent_of_strongest": 2, "kinetic_energy_and_motion": "O 80%, Se 19%"}, {"frequency_cm-1": 272, "symmetry": "A′", "area_percent_of_strongest": 5, "kinetic_energy_and_motion": "O 85%"}, {"frequency_cm-1": 278, "symmetry": "A′", "area_percent_of_strongest": 24, "kinetic_energy_and_motion": "O 63%, Se 24%"}, {"frequency_cm-1": 283, "symmetry": "A″", "area_percent_of_strongest": 3, "kinetic_energy_and_motion": "O 59%, Nb 21%, Se 21%"}, {"frequency_cm-1": 285, "symmetry": "A′", "area_percent_of_strongest": 2, "kinetic_energy_and_motion": "O 93%"}, {"frequency_cm-1": 288, "symmetry": "A″", "area_percent_of_strongest": 2, "kinetic_energy_and_motion": "O 70%, Nb 15%"}, {"frequency_cm-1": 300, "symmetry": "A′", "area_percent_of_strongest": 6, "kinetic_energy_and_motion": "O 76%, Nb 15%"}, {"frequency_cm-1": 303, "symmetry": "A″", "area_percent_of_strongest": "<1", "kinetic_energy_and_motion": "O 74%, Nb 16%"}, {"frequency_cm-1": 306, "symmetry": "A″", "area_percent_of_strongest": 2, "kinetic_energy_and_motion": "O 62%, Se 21%, Nb 17%"}, {"frequency_cm-1": 307, "symmetry": "A″", "area_percent_of_strongest": 3, "kinetic_energy_and_motion": "O 81%"}, {"frequency_cm-1": 308, "symmetry": "A′", "area_percent_of_strongest": 9, "kinetic_energy_and_motion": "O 84%"}, {"frequency_cm-1": 319, "symmetry": "A′", "area_percent_of_strongest": "<1", "kinetic_energy_and_motion": "O 76%, Nb 16%"}, {"frequency_cm-1": 324, "symmetry": "A′", "area_percent_of_strongest": 2, "kinetic_energy_and_motion": "O 87%"}, {"frequency_cm-1": 330, "symmetry": "A″", "area_percent_of_strongest": 3, "kinetic_energy_and_motion": "O 68%, Nb 21%"}, {"frequency_cm-1": 331, "symmetry": "A′", "area_percent_of_strongest": 3, "kinetic_energy_and_motion": "O 81%"}, {"frequency_cm-1": 331, "symmetry": "A″", "area_percent_of_strongest": 2, "kinetic_energy_and_motion": "Nb 42%, O 37%, Se 22%"}, {"frequency_cm-1": 339, "symmetry": "A″", "area_percent_of_strongest": "<1", "kinetic_energy_and_motion": "O 44%, Nb 38%, Se 17%"}, {"frequency_cm-1": 343, "symmetry": "A″", "area_percent_of_strongest": "<1", "kinetic_energy_and_motion": "O 84%"}, {"frequency_cm-1": 356, "symmetry": "A″", "area_percent_of_strongest": 2, "kinetic_energy_and_motion": "O 80%"}, {"frequency_cm-1": 361, "symmetry": "A″", "area_percent_of_strongest": "<1", "kinetic_energy_and_motion": "O 61%, Se 26%"}, {"frequency_cm-1": 365, "symmetry": "A′", "area_percent_of_strongest": "<1", "kinetic_energy_and_motion": "O 62%, Se 26%"}, {"frequency_cm-1": 371, "symmetry": "A′", "area_percent_of_strongest": 2, "kinetic_energy_and_motion": "O 67%, Se 17%, Nb 16%"}, {"frequency_cm-1": 373, "symmetry": "A″", "area_percent_of_strongest": "<1", "kinetic_energy_and_motion": "O 50%, Nb 41%"}, {"frequency_cm-1": 380, "symmetry": "A″", "area_percent_of_strongest": 3, "kinetic_energy_and_motion": "O 77%, Nb 16%"}, {"frequency_cm-1": 387, "symmetry": "A′", "area_percent_of_strongest": "<1", "kinetic_energy_and_motion": "O 71%, Se 19%"}, {"frequency_cm-1": 394, "symmetry": "A″", "area_percent_of_strongest": "<1", "kinetic_energy_and_motion": "O 77%, Se 16%"}, {"frequency_cm-1": 412, "symmetry": "A″", "area_percent_of_strongest": 1, "kinetic_energy_and_motion": "O 80%, Se 15%"}, {"frequency_cm-1": 415, "symmetry": "A′", "area_percent_of_strongest": 4, "kinetic_energy_and_motion": "O 79%, Se 19%"}, {"frequency_cm-1": 419, "symmetry": "A″", "area_percent_of_strongest": 1, "kinetic_energy_and_motion": "O 73%, Se 17%"}, {"frequency_cm-1": 431, "symmetry": "A″", "area_percent_of_strongest": "<1", "kinetic_energy_and_motion": "O 78%, Se 20%"}, {"frequency_cm-1": 434, "symmetry": "A′", "area_percent_of_strongest": 3, "kinetic_energy_and_motion": "O 83%"}, {"frequency_cm-1": 437, "symmetry": "A′", "area_percent_of_strongest": 1, "kinetic_energy_and_motion": "O 93%"}, {"frequency_cm-1": 440, "symmetry": "A″", "area_percent_of_strongest": "<1", "kinetic_energy_and_motion": "O 71%, Se 19%"}, {"frequency_cm-1": 446, "symmetry": "A′", "area_percent_of_strongest": 2, "kinetic_energy_and_motion": "O 81%"}, {"frequency_cm-1": 462, "symmetry": "A′", "area_percent_of_strongest": 3, "kinetic_energy_and_motion": "O 69%, Se 21%"}, {"frequency_cm-1": 473, "symmetry": "A″", "area_percent_of_strongest": "<1", "kinetic_energy_and_motion": "O 76%, Se 16%"}, {"frequency_cm-1": 502, "symmetry": "A″", "area_percent_of_strongest": 3, "kinetic_energy_and_motion": "O 89%; stretches Se–O"}, {"frequency_cm-1": 515, "symmetry": "A′", "area_percent_of_strongest": 10, "kinetic_energy_and_motion": "O 84%; stretches Se–O"}, {"frequency_cm-1": 533, "symmetry": "A′", "area_percent_of_strongest": 3, "kinetic_energy_and_motion": "O 80%, Se 19%; stretches Se–O"}, {"frequency_cm-1": 549, "symmetry": "A″", "area_percent_of_strongest": "<1", "kinetic_energy_and_motion": "O 75%, Se 25%; stretches Se–O"}, {"frequency_cm-1": 603, "symmetry": "A′", "area_percent_of_strongest": 29, "kinetic_energy_and_motion": "O 84%; stretches Se–O"}, {"frequency_cm-1": 611, "symmetry": "A′", "area_percent_of_strongest": 2, "kinetic_energy_and_motion": "O 84%; stretches Se–O"}, {"frequency_cm-1": 621, "symmetry": "A″", "area_percent_of_strongest": 2, "kinetic_energy_and_motion": "O 85%; stretches Se–O"}, {"frequency_cm-1": 634, "symmetry": "A′", "area_percent_of_strongest": 55, "kinetic_energy_and_motion": "O 87%; stretches Se–O"}, {"frequency_cm-1": 645, "symmetry": "A″", "area_percent_of_strongest": 1, "kinetic_energy_and_motion": "O 86%; stretches Se–O"}, {"frequency_cm-1": 654, "symmetry": "A″", "area_percent_of_strongest": 14, "kinetic_energy_and_motion": "O 88%; stretches Se–O"}, {"frequency_cm-1": 658, "symmetry": "A′", "area_percent_of_strongest": 41, "kinetic_energy_and_motion": "O 91%"}, {"frequency_cm-1": 669, "symmetry": "A′", "area_percent_of_strongest": 100, "kinetic_energy_and_motion": "O 91%"}, {"frequency_cm-1": 684, "symmetry": "A′", "area_percent_of_strongest": 14, "kinetic_energy_and_motion": "O 90%; stretches Se–O"}, {"frequency_cm-1": 686, "symmetry": "A″", "area_percent_of_strongest": 12, "kinetic_energy_and_motion": "O 87%; stretches Se–O"}, {"frequency_cm-1": 723, "symmetry": "A″", "area_percent_of_strongest": 3, "kinetic_energy_and_motion": "O 85%; stretches Se–O"}, {"frequency_cm-1": 750, "symmetry": "A″", "area_percent_of_strongest": "<1", "kinetic_energy_and_motion": "O 84%; stretches Se–O"}, {"frequency_cm-1": 761, "symmetry": "A′", "area_percent_of_strongest": 26, "kinetic_energy_and_motion": "O 88%; stretches Se–O"}, {"frequency_cm-1": 857, "symmetry": "A″", "area_percent_of_strongest": "<1", "kinetic_energy_and_motion": "O 92%; stretches Se–O"}, {"frequency_cm-1": 867, "symmetry": "A″", "area_percent_of_strongest": 1, "kinetic_energy_and_motion": "O 92%; stretches Se–O"}, {"frequency_cm-1": 872, "symmetry": "A′", "area_percent_of_strongest": 2, "kinetic_energy_and_motion": "O 93%; stretches Se–O"}, {"frequency_cm-1": 895, "symmetry": "A′", "area_percent_of_strongest": 6, "kinetic_energy_and_motion": "O 90%; stretches Se–O"}, {"frequency_cm-1": 910, "symmetry": "A′", "area_percent_of_strongest": 7, "kinetic_energy_and_motion": "O 89%; stretches Se–O"}, {"frequency_cm-1": 911, "symmetry": "A″", "area_percent_of_strongest": 3, "kinetic_energy_and_motion": "O 86%; stretches Se–O"}, {"frequency_cm-1": 917, "symmetry": "A″", "area_percent_of_strongest": 2, "kinetic_energy_and_motion": "O 85%; stretches Se–O"}, {"frequency_cm-1": 930, "symmetry": "A′", "area_percent_of_strongest": 1, "kinetic_energy_and_motion": "O 93%; stretches Se–O"}, {"frequency_cm-1": 940, "symmetry": "A′", "area_percent_of_strongest": 1, "kinetic_energy_and_motion": "O 89%; stretches Se–O"}, {"frequency_cm-1": 965, "symmetry": "A″", "area_percent_of_strongest": "<1", "kinetic_energy_and_motion": "O 94%"}, {"frequency_cm-1": 974, "symmetry": "A″", "area_percent_of_strongest": "<1", "kinetic_energy_and_motion": "O 94%"}], "optical_modes_by_where_symmetry_allows_them": {"Raman and infrared": "55A′ + 56A″"}, "mean_electronic_permittivity": 4.2}, "structure": {"cell": {"a": 11.461, "b": 6.724, "c": 7.59, "beta": 108.95}, "sites": [["Nb", "2a", 0, 0.0043, 0], ["Nb", "2a", 0.3496, 0.4932, 0.8893], ["Se", "2a", 0.0126, 0.4442, 0.7393], ["Se", "2a", 0.336, 0.0567, 0.1524], ["Se", "2a", 0.6613, 0.4824, 0.4333], ["Se", "2a", 0.6739, 0.0709, 0.7794], ["O", "2a", 0.0034, 0.0781, 0.2282], ["O", "2a", 0.011, 0.2871, 0.5592], ["O", "2a", 0.168, 0.4784, 0.8323], ["O", "2a", 0.1828, 0.0144, 0.0538], ["O", "2a", 0.3327, 0.2156, 0.3279], ["O", "2a", 0.3552, 0.4212, 0.6647], ["O", "2a", 0.3595, 0.2133, 0.9899], ["O", "2a", 0.5305, 0.4727, 0.5034], ["O", "2a", 0.5879, 0.0995, 0.3288], ["O", "2a", 0.6775, 0.246, 0.964], ["O", "2a", 0.7669, 0.4157, 0.626], ["O", "2a", 0.8205, 0.0212, 0.3891], ["O", "2a", 0.9921, 0.287, 0.9028]], "relaxed_in": "r²SCAN", "starting_structure": "a calculated one from the Materials Project"}, "ground_state": {"method": "r²SCAN", "program": "dft", "energy_above_hull_meV_per_atom": 0, "magnetic_order": "none"}, "notes_on_the_results": {"notes": ["Its lines under 50 cm⁻¹ aren't counted among the strongest, in the shares or in the efficiencies. They lie close to the laser's own line, and their areas go nearly as the inverse square of an unsure frequency. As calculated, and in percent of the strongest line above 50 cm⁻¹, the area is 3 at 30 cm⁻¹.", "In the vibration at 669 cm⁻¹, with the largest move of an atom taken as 0.1 Å, the first-order changes of length include −0.03 to +0.03 Å for Se–O (1.63 to 1.84 Å long, and changing most at 1.70) and −0.11 to +0.02 Å for Nb–O (1.79 to 2.03 Å long, and changing most at 1.79).", "For the three strongest lines above 50 cm⁻¹, the sites with at least 15% of the kinetic energy are: O1 (71%) in the A′ line at 669 cm⁻¹; O3 (21%), O13 (15%) and O7 (15%) in the A′ line at 634 cm⁻¹; Nb2 (23%) in the A′ line at 193 cm⁻¹. An element's sites are numbered in the structure's order.", "With a least direct gap of only 2.84 eV in r²SCAN, the Raman strengths are rough, and in our test a gap of 1.2 eV gave ZnO the wrong strongest line. They grow fast as a gap narrows, so any error in the gap shows in them, and a laser of 2.33 eV that is near the real gap, or above it, gives other strengths, by resonance."]}, "run_times": {"this_property": ["r²SCAN DFPT Γ-point phonons, permittivity and Born charges with their ground state (38 atoms, 24 k-points, further k-points of its own for the field's response): 11 s on one H100 GPU.", "r²SCAN DFPT Raman tensors and χ⁽²⁾ with their ground state (38 atoms, 24 k-points, 60-point k-mesh for the density and further k-points of its own for the field's response): 15 s on one H100 GPU.", "Together these used 26 s of an H100."]}}